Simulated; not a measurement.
{"formula": "Rb2AgVS4", "space_group": "Fddd", "property": "lattice thermal conductivity", "of": {"temperature_K": 300}, "method": {"name": "the phonons' Boltzmann equation with three-phonon, four-phonon and isotope scattering, and wave-like tunnelling between branches, on forces from r²SCAN+rVV10", "program": "The DFT code, phono3py 4.13 and FourPhonon 1.3, with our own scripts for the force constants", "known_error": "In our test of r²SCAN near 300 K on 7 crystals with such strongly damped phonons, it was typically a factor of 1.4 from the measured value, and mostly too low."}, "notes": ["The conductivity is a mean over directions, for the perfect lattice as it is at 0 K, whether or not that survives to this temperature.", "The force constants were fitted to the forces in 86 randomly displaced supercells, with Born charges found by perturbation theory with r²SCAN.", "The strongest bonds set the cubic forces' share, which says little of a loosely held atom.", "The carriers' medians are weighted by the heat that each mode carries, and that of the free path needn't be the product of the other two. These medians follow whichever modes still carry the heat, so more scattering can raise them.", "Branches are counted from the lowest at each wavevector.", "The phonons' mesh has 540 wavevectors, and a listed mode's share of the heat is that of all its equivalent wavevectors together. The modes nearest Γ also stand for the longer waves that the mesh misses, so their shares, and those of the lowest frequencies, depend on the mesh. The four-phonon rates are sampled at random, so the lifetime and share of a mode that is scattered mostly that way can be far off.", "Tunnelling between branches is in the conductivity, and is left out of the shares of the heat and of the medians.", "Wavevectors q are in the reciprocal axes of the conventional cell.", "The remaining notes are on the crystal's structure and ground state.", "r²SCAN+rVV10 puts Cu's and Ag's filled d levels too high, so such a compound's gap is typically 0.6 to 1.1 eV too narrow, and can close."], "caution": "Some of these results are doubtful; see the notes after them.", "structure": {"origin_choice": 2, "cell": {"a": 5.784, "b": 13.261, "c": 22.892}, "sites": [["Rb", "16g", 0.125, 0.125, 0.4439], ["Ag", "8a", 0.125, 0.125, 0.125], ["V", "8b", 0.125, 0.125, 0.625], ["S", "32h", 0.0796, 0.2773, 0.9309]], "relaxed_in": "r²SCAN+rVV10", "starting_structure": "a measured one from the Crystallography Open Database"}, "values": {"conductivity_W_per_m_K": 0.45, "conductivity_by_axis_W_per_m_K": {"a": 0.56, "b": 0.41, "c": 0.39}, "isotopically_pure_conductivity_W_per_m_K": 0.45, "conductivity_in_100_nm_grains_W_per_m_K": 0.4, "conductivity_by_axis_within_one_100_nm_grain_W_per_m_K": {"a": 0.52, "b": 0.35, "c": 0.34}, "frequency_below_which_heat_is_carried_in_100_nm_grains_cm-1": {"50%": 33, "90%": 101}, "percent_of_heat_by_the_lowest_three_branches_in_100_nm_grains": 36, "lattice_thermal_diffusivity_mm2_per_s": 0.33, "isochoric_heat_capacity_MJ_per_m3_K": 1.38, "heat_carriers": {"median_free_path_nm": 4.6, "median_speed_km_per_s": 1.5, "median_lifetime_ps": 3.2, "percent_of_heat_capacity_that_carries_half_the_heat": 0.97}, "frequency_below_which_heat_is_carried_cm-1": {"50%": 28, "90%": 98}, "percent_of_heat_by_frequency_cm-1": {"0 to 20": 36, "20 to 40": 29, "40 to 60": 11, "60 to 80": 9, "80 to 100": 7, "100 to 120": 5, "over 120": 5}, "percent_of_heat_by_branch": {"1": 20, "2": 13, "3": 5, "4": 22, "5": 6, "6": 3, "7 to 48": 32}, "modes_that_carry_the_most_heat": [{"branch": 4, "at": "q = (0, 1/5, 0)", "equivalent_wavevectors": 2, "frequency_cm-1": 15, "speed_km_per_s": 2.9, "lifetime_ps": 42, "percent_of_heat": 6.3}, {"branch": 4, "at": "q = (0, 0, 1/3)", "equivalent_wavevectors": 2, "frequency_cm-1": 14, "speed_km_per_s": 2.9, "lifetime_ps": 29, "percent_of_heat": 4.3}, {"branch": 2, "at": "q = (1/9, 0, 1/3)", "equivalent_wavevectors": 4, "frequency_cm-1": 15, "speed_km_per_s": 2.1, "lifetime_ps": 23, "percent_of_heat": 3.9}, {"branch": 1, "at": "q = (1/9, 0, 0)", "equivalent_wavevectors": 2, "frequency_cm-1": 9, "speed_km_per_s": 1.5, "lifetime_ps": 44, "percent_of_heat": 2.5}, {"branch": 4, "at": "q = (1/9, 0, 0)", "equivalent_wavevectors": 2, "frequency_cm-1": 27, "speed_km_per_s": 3.9, "lifetime_ps": 6.0, "percent_of_heat": 2.3}, {"branch": 1, "at": "q = (1/9, 1/5, 0)", "equivalent_wavevectors": 4, "frequency_cm-1": 12, "speed_km_per_s": 1.6, "lifetime_ps": 23, "percent_of_heat": 2.3}, {"branch": 1, "at": "q = (0, 1/5, 1/3)", "equivalent_wavevectors": 4, "frequency_cm-1": 11, "speed_km_per_s": 1.6, "lifetime_ps": 21, "percent_of_heat": 1.7}, {"branch": 1, "at": "q = (0, 0, 1/3)", "equivalent_wavevectors": 2, "frequency_cm-1": 6, "speed_km_per_s": 1.2, "lifetime_ps": 61, "percent_of_heat": 1.6}], "heat_capacity_weighted_anharmonic_linewidth_percent_of_frequency": 7.4, "cubic_forces_at_classical_thermal_displacements_percent_of_harmonic": 21, "four_phonon_percent_of_heat_carrying_phonons_scattering": 29, "tunnelling_percent_of_conductivity": 32}, "ground_state": {"method": "r²SCAN+rVV10", "program": "dft", "energy_above_hull_meV_per_atom": 0, "magnetic_order": "none"}, "notes_on_the_results": {"notes": ["The conductivity would be 38% higher without four-phonon scattering, and 1% higher in the relaxation-time approximation.", "Our own correction for the longest sound waves, which phono3py's mesh samples poorly, gives 9% of the conductivity.", "The grains' walls are taken to scatter every phonon. The conductivity in grains includes 0.14 W/(m K) of tunnelling, which was calculated again with the walls' scattering added to the modes' widths. The values by axis within one grain include tunnelling.", "Tunnelling isn't calculated again for the mean values without four-phonon scattering and with one isotope of each element, but is held at 0.14 W/(m K).", "By the fitted force constants, the lowest optical mode at Γ is 7 cm⁻¹, with 79% of its kinetic energy on Rb and 20% on S; and the lowest mode of the waves that double the cell, at the zone-boundary point q = (0, 0, 1), is 15 cm⁻¹, with 40% of its kinetic energy on Rb, 27% on S, 22% on Ag and 11% on V. Under 40 cm⁻¹ the fit can be off by tens of cm⁻¹, and can hide a weak instability. A mode can be low because its atoms are heavy, so these shares needn't show which atom is held most loosely.", "At 300 K its phonons are strongly damped. Heat then also shifts their frequencies, which is left out, and can change the value by a third or more.", "In its harmonic spectrum, by frozen waves, a mode at Γ or on the zone's boundary is too soft, beside the calculation's noise, to be sure of its frequency or that it's real."]}, "run_times": {"this_property": ["Drawing of randomly displaced supercells: 2 s on 4 vCPUs (AMD EPYC).", "r²SCAN+rVV10 single point, 90 runs: from 12 s (48 atoms, 6 k-points) to 78 s (80 atoms, 6 k-points) on 16 vCPUs, summing to 34 min.", "r²SCAN DFPT permittivity and Born charges with their ground state (16 atoms, 40 k-points, further k-points of its own for the field's response): 15 s on 16 vCPUs (AMD EPYC).", "phono3py and FourPhonon, phonon Boltzmann transport with three-phonon scattering and randomly sampled four-phonon processes, after a fit of force constants to given forces (16 atoms, 540 three-phonon q-points): 4.9 min on 16 vCPUs (AMD EPYC).", "Together these used 10 vCPU-hours."]}}